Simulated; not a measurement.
{"formula": "TiTa2Se2S4", "space_group": "P3m1", "property": "orbital make-up of the electronic states", "method": {"name": "r²SCAN+rVV10, with Löwdin's projections of the states", "program": "our DFT code", "known_error": "In our tests on 61 crystals, our DFT code and VASP agreed within 0.05 eV on a centre and 1 point on a share nine times in ten, but another choice of orbitals often changes a share by 10 to 60% of itself, and typically moves a centre by 0.1 eV, or by 0.3 for an early metal's d and 0.7 for a metal's p."}, "notes": ["Our DFT code projects the states on free atoms' orbitals, made orthogonal by Löwdin's method, and our own script averages over energy, so counts and shares are approximate.", "A shell's centre is the mean energy of the middle 80% of its filled states, over all its element's atoms, and its marks are the means around their 10% and 90% points. Its count includes its share of the bonds, so a formally empty shell has one too.", "Energies are from the Fermi level, and states are counted down to −17 eV. A shell may have gaps between its marks, so its centre is a mean and needn't be a level. Weight in a distant band can pull a mark far out, and the centre too.", "Densities of states are of both spins, and are converged to about 5%, except beside narrow peaks and in dips. Those at the Fermi level are averaged over about 0.1 eV, so beside a steep edge they take in its tail.", "The rest of the states lies in shells that aren't named, such as most elements' outer s, or in no orbital, as between the atoms. Most metals' empty p shells aren't projected on, so their neighbours' counts and shares take in part of that weight.", "These states are calculated without spin–orbit coupling, which would split Se 4p and Ta 5d.", "The remaining notes are on the crystal's structure and ground state.", "The magnetic orders were compared without spin–orbit coupling, which is strong on Ta, and can change which is lowest."], "caution": "The crystal's structure or ground state is in some doubt; see the notes after the results.", "values": {"filled_shells": {"Ti 3d": {"electrons_per_atom": 2.8, "centre_eV": -2.31, "lower_mark_eV": -6.9, "upper_mark_eV": -0.9}, "Ta 5d": {"electrons_per_atom": 3.8, "centre_eV": null, "lower_mark_eV": null, "upper_mark_eV": -0.5}, "Se 4p": {"electrons_per_atom": 4.4, "centre_eV": -2.56, "lower_mark_eV": -4.6, "upper_mark_eV": -0.8}, "S 3p": {"electrons_per_atom": 4.4, "centre_eV": -3.39, "lower_mark_eV": -5.5, "upper_mark_eV": -1.5}}, "states_at_the_fermi_level_per_eV_per_atom": 0.34, "mean_states_per_eV_per_atom_in_ranges_from_the_fermi_level": {"−1.5 to 0 eV": 0.52, "−0.3 to 0 eV": 0.21, "0 to 0.3 eV": 0.38, "0 to 1.5 eV": 0.29}, "shares_at_the_fermi_level_percent": {"Ta 5d": 73, "S 3p": 18, "Se 4p": 1, "Ti 3d": 1, "the rest": 7}, "states_at_the_fermi_level_per_eV_per_atom_of_its_element": {"Ti 3d": 0.028, "Ta 5d": 1.13, "Se 4p": 0.015, "S 3p": 0.14}}, "structure": {"cell": {"a": 3.37, "c": 19.287}, "sites": [["Ti", "1a", 0, 0, 0], ["Ta", "1a", 0, 0, 0.3532], ["Ta", "1b", "1/3", "2/3", 0.6715], ["Se", "1b", "1/3", "2/3", 0.0844], ["Se", "1b", "1/3", "2/3", 0.9155], ["S", "1a", 0, 0, 0.5916], ["S", "1a", 0, 0, 0.7516], ["S", "1b", "1/3", "2/3", 0.2732], ["S", "1b", "1/3", "2/3", 0.4332]], "relaxed_in": "r²SCAN+rVV10", "starting_structure": "a calculated one from the Alexandria database"}, "ground_state": {"method": "r²SCAN+rVV10", "program": "our DFT code", "energy_above_hull_meV_per_atom": 67, "magnetic_order": "ferromagnetic", "kind_of_order_is_decided_in_this_method": false}, "notes_on_the_results": {"notes": ["Part of Ta 5d lies far down, among the s bands, which pull its lower mark down to −9.8 eV, and can pull its centre too, which comes out at −3.57 eV, so neither is given as a value.", "Within 1.5 eV of the Fermi level the density of states, per eV and atom and averaged over about 0.1 eV, is highest (0.95) at −1.10 eV. It stays above half of that from −1.23 to −0.58 eV. Within 1.5 eV of the Fermi level it is lowest (0.030) at the upper end of that range.", "The remaining notes are on the crystal's structure and ground state.", "The magnetic order is undecided, since the lowest states are too close to rank with confidence. DFT often gives a metal weak moments that the real one lacks, so this one's may not be real."]}, "run_times": {"this_property": ["Our DFT code, r²SCAN+rVV10 single point with density of states (9 atoms, 432 k-points, 1,936-point k-mesh for the density of states, spin-polarised): 99 s on 16 vCPUs (AMD EPYC)."]}}